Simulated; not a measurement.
{"formula": "SrTiO3", "space_group": "Imma", "property": "vacancy", "of": {"defect": "Ti vacancy", "charge": 0}, "method": {"name": "r²SCAN supercell, relaxed in a fixed cell", "program": "dft", "known_error": "In 25 pure metals the vacancy's energy was 0.3 eV from the measured one on average and up to 1.1 eV off, and five vacancies other than O's in compounds with a gap were 0.2 to 1.1 eV too low; no alloy or metallic compound was checked, and of magnetic compounds only two oxides, whose O vacancies were 0.3 and 0.9 eV too high."}, "notes": ["It is in a supercell of 80 atoms that repeats every 11.0 Å.", "In the compound the chemical potential of Ti is at most its element's, and wherever it is lower, the vacancy costs less by as much.", "Only the neutral defect was calculated, though in a crystal with a gap a charged one may cost less.", "The remaining notes are on the crystal's structure and ground state.", "The gap in r²SCAN is typically 20 to 30% too narrow, by our tests."], "caution": "Some of these results are doubtful; see the notes after them.", "structure": {"cell": {"a": 5.522, "b": 7.805, "c": 5.53}, "sites": [["Sr", "4e", 0, 0.25, 0.5003], ["Ti", "4a", 0, 0, 0], ["O", "4e", 0, 0.25, 0.0228], ["O", "8g", 0.25, 0.5115, 0.25]], "relaxed_in": "r²SCAN", "starting_structure": "a calculated one from the Open Quantum Materials Database"}, "values": {"formation_energy_with_its_atom_put_in_its_element_eV": 14.22, "element_as": "ω-Ti (space group P6/mmm, lower in r²SCAN than its usual form)", "change_of_net_moment_muB": 0.0}, "ground_state": {"method": "r²SCAN", "program": "dft", "energy_above_hull_meV_per_atom": 0, "magnetic_order": "none"}, "notes_on_the_results": {"notes": ["Those differ slightly, which adds to the error of any difference between the runs, and can by itself fail a check.", "With no atom moved, it would take 18.37 eV in a run without spin, and perhaps far less with spin.", "Relaxing moves the nearest atoms: 6 O by between 0.90 Å inwards and 0.21 Å outwards. That counts only the distance from the site, and the whole move is up to 1.71 Å. The distances that shorten by 0.4 Å or more, to under 3.6 Å, are 2 O–O from 2.76 to 1.45 Å, 1 O–Sr from 4.75 to 3.12 Å, 2 O–Ti from 4.33 to 3.43 Å, 1 O–O from 3.91 to 2.90 Å, 2 O–O from 3.91 to 3.45 Å, 1 O–O from 4.63 to 3.52 Å and 1 more, which may include new bonds.", "The crystal's gap in r²SCAN is 2.31 eV, and the vacancy leaves 2.0 electrons in it, about 0.4 eV above the valence band.", "A learned potential (PET-OMat) gave DFT its first guess. It also pushed the atoms around this vacancy to look for other minima, and the lowest that it reached in that way led DFT to a higher form. Eight further starting structures for DFT had a new bond or two between the vacancy's anions, or one anion moved into the empty site. One of the second kind gave the lowest form. Also relaxed: the same site from a pushed guess, 0.19 eV higher (its largest move is O's 0.90 Å and its shortest new contact is O–O at 1.23 Å); the same site from a starting structure with bonded anions, 0.23 eV higher (its largest move is O's 0.78 Å and its shortest new contact is O–O at 1.23 Å); the same site from a starting structure with bonded anions, 1.55 eV higher (its largest move is O's 1.13 Å, its shortest new contact is O–O at 1.46 Å and its highest filled level lies about 0.9 eV above the valence band); the same site from the undistorted crystal, 1.80 eV higher; the same site from a starting structure with bonded anions, 2.35 eV higher.", "The remaining notes are on the crystal's structure and ground state.", "The crystal's relaxation began in space group Pnma with 20 atoms in the primitive cell, and ended within 0.03 Å of the higher symmetry of space group Imma."]}, "run_times": {"this_property": ["The learned potential PET-OMat, relaxations of a supercell with a vacancy (79 atoms, 1 defect position): 2.1 min on 16 vCPUs (AMD EPYC).", "r²SCAN relaxation in a fixed cell, 17 runs (8 k-points): from 28 s (79 atoms, 10 steps) to 2.8 min (79 atoms, spin-polarised, 16 steps) on 16 vCPUs (AMD EPYC), summing to 21 min.", "r²SCAN single point, 30 runs: from 14 s to 3.5 min (both of those: 79 atoms, 8 k-points, spin-polarised) on 16 vCPUs (AMD EPYC), summing to 29 min.", "r²SCAN single point, 2 runs (10 atoms): 5 s (64 k-points) and 6 s (128 k-points) on 4 vCPUs (AMD EPYC).", "r²SCAN single point, 4 runs (79 atoms, 8 k-points, spin-polarised): 1.9 to 2.6 min each on 16 vCPUs (AMD EPYC), summing to 9.0 min.", "Together these used 16 vCPU-hours.", "Its runs, timed or not, include those on the perfect crystal, but not any shared ones behind its element's energy."]}}